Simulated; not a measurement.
{"formula": "KMnAs", "space_group": "P4/nmm", "property": "effective masses", "method": {"name": "r²SCAN+rVV10 without spin–orbit coupling or phonons, as the bare bands' conductivity masses, averaged over each edge's carriers at 300 K", "program": "The DFT code and BoltzTraP2 26.3.1", "known_error": "We have no test on magnets, whose masses depend strongly on the functional."}, "notes": ["A carrier's mass is the harmonic mean over directions.", "The distance to the next band is the least at one k-point, among the states within 0.1 eV of the edge.", "Spin–orbit coupling splits a degenerate valence top, and can make the holes' density-of-states mass lighter.", "The moments are held in their order, which a real crystal may have lost at 300 K. Another order, even of nearly the same energy, can halve or double a heavy mass.", "Values are capped at 50 mₑ. A heavier mass is only rough, and the interpolation's noise can make it far too light.", "The remaining notes are on the crystal's structure and ground state.", "Without a U, the gap in r²SCAN+rVV10 of a compound with moments on an open d shell can be several times too narrow.", "r²SCAN+rVV10 can choose the wrong magnetic order, or give one to a crystal that really has none."], "caution": "Some of these results are doubtful; see the notes after them.", "values": {"electron_mass_mₑ": 1.4, "electron_masses_by_direction_mₑ": {"in the ab plane": 1.4, "along c": 1.3}, "electron_density_of_states_mass_mₑ": 3.5, "effective_density_of_conduction_states_at_300_K_per_cm3": 1.7e+20, "distance_to_the_next_conduction_band_of_its_spin_eV": 0.0, "hole_mass_mₑ": 0.74, "hole_masses_by_direction_mₑ": {"in the ab plane": 0.49, "along c": "over 50"}, "hole_density_of_states_mass_mₑ": 2.8, "effective_density_of_valence_states_at_300_K_per_cm3": 1.2e+20, "distance_to_the_next_valence_band_of_its_spin_eV": 0.0}, "structure": {"origin_choice": 2, "cell": {"a": 4.328, "c": 7.751}, "sites": [["K", "2c", 0.25, 0.25, 0.3547], ["Mn", "2a", 0.75, 0.25, 0], ["As", "2c", 0.25, 0.25, 0.8152]], "relaxed_in": "r²SCAN+rVV10", "starting_structure": "a calculated one from the Materials Project"}, "ground_state": {"method": "r²SCAN+rVV10", "program": "dft", "energy_above_hull_meV_per_atom": 0, "magnetic_order": "antiferromagnetic"}, "notes_on_the_results": {"notes": ["Two bands of one spin meet at the conduction bottom.", "Holes: 0.49 mₑ in the ab plane and 180 along c, with a harmonic mean of 0.74. Their density-of-states mass, with all bands and valleys, is 2.83 mₑ. Two bands of one spin meet at the edge.", "The magnetic cell is twice as large as the crystal's primitive cell. That folds the bands, so the next band can be the same one, brought from another wavevector."]}, "run_times": {"this_property": ["r²SCAN+rVV10 single point with band energies, 7 runs (12 atoms, 144 k-points, spin-polarised): from 13 s (bands at 30 k-points) to 46 s (bands at 320 k-points) on 16 vCPUs (AMD EPYC), summing to 3.3 min.", "BoltzTraP2, band interpolation and Boltzmann transport (12 atoms, 18 bands, 641 irreducible k-points): 22 s on 4 vCPUs (AMD EPYC).", "Together these used 54 vCPU-minutes."]}}